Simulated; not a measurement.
{"formula": "TaV2Ga", "space_group": "P4/mmm", "property": "magnetocrystalline anisotropy and orbital moments", "method": {"name": "r²SCAN with spin–orbit coupling, in the projected form, by second variation, summed by tetrahedra, without the spins' canting", "program": "dft", "known_error": "On 20 ferromagnetic metals in our tests, given their measured structures and orders, it had the measured easy direction for 16 and the anisotropy constant within a factor of two for 10, but another order can reverse its sign. r²SCAN has no unique form for spins that can tilt. On 60 random magnets with small cells, in the DFT code but with smearing, older PAW data and coarser k-meshes, the spin–orbit part in its multicollinear form, which we trust less, differed from the projected form's by a median of 21%, and had the other sign for 6."}, "notes": ["With so heavy an element, second variation can be a third off a self-consistent result.", "The anisotropy is for 0 K, and includes the dipolar energy. We haven't tested the orbital moments against measurements.", "The remaining notes are on the crystal's structure and ground state.", "r²SCAN can give a metal moments that are too large, or that the real one lacks, and can choose the wrong order.", "r²SCAN's large moments on V made several metals' volumes over 5% too large in our tests."], "values": {"anisotropy_constant_MJ_per_m3": -1.47, "anisotropy_energy_meV_per_magnetic_atom": -0.28, "easy_plane_at_right_angles_to": "c", "direction_is_clear_of_the_k_point_error": true, "orbital_moments_μB": {"spins along c": {"V": -0.058}, "spins along a": {"V": -0.067}}}, "structure": {"cell": {"a": 4.271, "c": 3.327}, "sites": [["Ta", "1a", 0, 0, 0], ["V", "2e", 0, 0.5, 0.5], ["Ga", "1c", 0.5, 0.5, 0]], "relaxed_in": "r²SCAN", "starting_structure": "a calculated one from the Alexandria database"}, "ground_state": {"method": "r²SCAN", "program": "dft", "energy_above_hull_meV_per_atom": 42, "magnetic_order": "antiferromagnetic"}, "notes_on_the_results": {"notes": ["In the calculated order, spins are opposed in all of the V–V pairs at 3.02 Å and in all at 3.33 Å. The real crystal's pattern can be another.", "Spin–orbit coupling is added to the collinear state by second variation. In r²SCAN the spin moments within atomic spheres are V ±1.80 μB.", "The spins lie in the plane at right angles to c. Along c they cost 0.278 meV per magnetic atom more, so K = −1.47 MJ/m³, to within about 0.08 from the k-points and how they are summed.", "In meV per magnetic atom, the energy along a less that along c is made of −0.313 from spin–orbit coupling in second variation with smearing, +0.029 from removing the smearing and +0.007 from the dipolar fields between the atoms (without a sample's shape). Half the change in each element's spin–orbit energy is Ta −0.307, V −0.035, Ga −0.009. That splits what two elements cause together equally between them, and would add up to the first part if second order were exact.", "Orbital moments are means over a site's atoms, projected on orthogonalised (Löwdin) atomic orbitals, in second variation, and positive where parallel to the atom's spin.", "The dipolar part is summed over the spin density of the run without spin–orbit coupling. It leaves out each atom's field on itself, taking an atom to be all the points that lie nearest to it.", "In its projected form, r²SCAN sees the spin density only along the direction that is being tested, so a tilt of the spins away from that direction has no exchange field. Symmetry lets the spins cant when they lie along some of these directions. The projected form leaves out the energy of that canting, which can exceed the whole anisotropy, and reverse its sign.", "The finest k-mesh has 3,456 points. The directions' energies are summed on it by tetrahedra, which have no smearing but converge more slowly with the k-mesh. The density, the spin and orbital moments and the elements' shares have a Gaussian smearing of 0.1 eV. The PAW data and the cutoff, of 429 eV, are the defaults of the DFT code."]}, "run_times": {"this_property": ["r²SCAN single point (8 atoms, 432 k-points, spin-polarised): 45 s on 4 vCPUs (Intel Xeon).", "NumPy and SciPy, dipolar sum over the spin density: 7 s on 4 vCPUs (Intel Xeon).", "r²SCAN single point with force-theorem magnetic anisotropy, continued from the converged state (8 atoms, 432 k-points, 3,456-point k-mesh for the non-self-consistent bands, spin-polarised): 5.0 min on 4 vCPUs (Intel Xeon).", "Together these used 24 vCPU-minutes."]}}